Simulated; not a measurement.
{"formula": "K3Ge2Nb3O13", "space_group": "P-62m", "property": "refractive index and optical absorption", "method": {"name": "r²SCAN by independent particles, moved to HSE06's gap, without excitons, local fields, phonons or spin–orbit coupling", "program": "dft", "known_error": "In our tests on 54 crystals with direct gaps over 1.2 eV, it missed the refractive index measured below the gap by 3% on average, while Abbe numbers were about a quarter too high, and absorption near the edge was often only half the measured."}, "notes": ["The onsets share the error of HSE06's gap. In our tests on 25 oxides of early transition metals to which it gave 2 to 4 eV, HSE06 missed the measured gap, mostly an edge of absorption, by 0.4 eV on average, and was usually too wide.", "The remaining notes are on the crystal's structure and ground state.", "In a wide-gap oxide of Ti, V, Nb, Ta, Mo or W, the gap in r²SCAN is typically 0 to 15% below the measured edge of absorption, by our tests."], "structure": {"cell": {"a": 9.283, "c": 7.752}, "sites": [["K", "3f", 0.3975, 0, 0], ["K", "3g", 0.3924, 0, 0.5], ["Ge", "4h", "1/3", "2/3", 0.2262], ["Nb", "6i", 0.7686, 0, 0.2501], ["O", "2c", "1/3", "2/3", 0], ["O", "3f", 0.7202, 0, 0], ["O", "3g", 0.7945, 0, 0.5], ["O", "6i", 0.1732, 0, 0.2199], ["O", "12l", 0.1771, 0.7033, 0.2914]], "relaxed_in": "r²SCAN", "starting_structure": "a calculated one from the Materials Project"}, "values": {"refractive_index_at_long_wavelengths": 2.02, "electronic_permittivity": 4.06, "refractive_index_at_589_nm": 2.08, "refractive_index_at_589_nm_by_polarisation": {"across c": 2.04, "along c": 2.17}, "birefringence_at_long_wavelengths": 0.103, "birefringence_at_589_nm": 0.13, "abbe_number": 21, "onset_of_direct_absorption_at_1_per_μm_eV": 4.45, "onset_above_band_gap_eV": 0.49, "onset_of_direct_absorption_at_10_per_μm_eV": 4.56, "direct_absorption_at_589_nm_per_μm": 0, "efficiency_of_an_ideal_solar_cell_0.5_μm_thick_by_direct_absorption_percent": 0.0}, "ground_state": {"method": "r²SCAN", "program": "dft", "energy_above_hull_meV_per_atom": 28, "magnetic_order": "none"}, "notes_on_the_results": {"notes": ["Every transition is moved up by 0.95 eV, which makes the least direct gap 3.96 eV, as in HSE06. That is also its band gap.", "The transition across r²SCAN's least direct gap, at Γ, is forbidden or nearly so: its Kane energy 2|p|²/m is under 0.01 eV. The first transition at that point whose mean Kane energy is 1 eV or more lies 0.60 eV higher.", "Direct absorption that is under 1 per μm, but can still matter in a thick piece, begins at the least direct gap of 3.96 eV.", "The polarisations' onsets lie close together: their spread, from where one reaches 1 per μm to where all do, is 0.05 eV.", "Up to 11 eV, the mean ε₂, smoothed by 0.1 eV, has peaks of 4.4 at 4.8 eV, 4.9 at 5.5 eV, 7.1 at 6.1 eV and 3.1 at 10.2 eV."]}, "run_times": {"this_property": ["HSE06 single point with band energies (42 atoms, 12 k-points, bands at 4 k-points): 69 s on 16 vCPUs (AMD EPYC).", "r²SCAN single point with independent-particle optics (42 atoms, 36 k-points, 326 bands, k·p interpolation between the k-points): 4.4 min on 4 vCPUs (AMD EPYC).", "r²SCAN single point with independent-particle optics (42 atoms, 36 k-points, 1 k-point for the optics, 96 empty bands): 94 s on 4 vCPUs (AMD EPYC).", "Together these used 42 vCPU-minutes."]}}